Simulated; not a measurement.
{"formula": "GdAl22O34", "space_group": "P-1", "property": "electric field gradients and quadrupole couplings", "method": {"name": "r²SCAN", "program": "dft", "known_error": "In our tests on 74 crystals, none a known magnet or with a U, 83 quadrupole couplings lay typically 10% from the measured ones, but small ones can be far off, and in four salts with nearly degenerate d orbitals Fe's Mössbauer splittings were mostly 1.6 to 3 times too large."}, "notes": ["The gradients are for atoms at rest. Vzz is the tensor's principal value of largest size. A coupling is the size of eQVzz/h, for the isotope's tabulated quadrupole moment Q (Stone, IAEA, INDC(NDS)-0833, 2021). A site's number counts its element's sites in the structure's order.", "Spin–orbit coupling is left out, which can move the gradients at and beside Gd. In our tests it moved some heavy elements' by next to nothing, and Bi's in Bi₂Se₃ by over half.", "The gradient at Gd is less sure than the known error says: in our tests on three metals, Gd's was 0.4 to 1.6 times the measured one.", "The gradients are those of the magnetic state, whose order, uneven filling of the orbitals or slight distortion can give a site a gradient or an asymmetry that the structure's symmetry forbids. Where it makes a site's atoms differ, the largest is given. An NQR line leaves out the hyperfine field of that order, which would split it.", "The remaining notes are on the crystal's structure and ground state.", "r²SCAN can choose the wrong magnetic order, or give one to a crystal that really has none."], "caution": "Some of these results are doubtful; see the notes after them.", "structure": {"cell": {"a": 5.592, "b": 9.711, "c": 11.664, "alpha": 97.9, "beta": 103.56, "gamma": 90.2}, "sites": [["Gd", "1a", 0, 0, 0], ["Al", "1b", 0, 0, 0.5], ["Al", "1h", 0.5, 0.5, 0.5], ["Al", "2i", 0.0243, 0.674, 0.5489], ["Al", "2i", 0.104, 0.2034, 0.718], ["Al", "2i", 0.1444, 0.5485, 0.2837], ["Al", "2i", 0.1543, 0.0509, 0.2946], ["Al", "2i", 0.1704, 0.7231, 0.8505], ["Al", "2i", 0.3298, 0.775, 0.1472], ["Al", "2i", 0.3533, 0.4511, 0.7168], ["Al", "2i", 0.3553, 0.9511, 0.7165], ["Al", "2i", 0.3966, 0.2979, 0.2855], ["Al", "2i", 0.4757, 0.8241, 0.4472], ["O", "2i", 0.0444, 0.8597, 0.5983], ["O", "2i", 0.055, 0.3508, 0.6126], ["O", "2i", 0.1116, 0.7027, 0.2106], ["O", "2i", 0.1121, 0.1963, 0.2076], ["O", "2i", 0.1321, 0.0442, 0.7882], ["O", "2i", 0.1418, 0.5464, 0.7925], ["O", "2i", 0.1878, 0.907, 0.4002], ["O", "2i", 0.2112, 0.7873, 0.9991], ["O", "2i", 0.2156, 0.4037, 0.3992], ["O", "2i", 0.2845, 0.0939, 0.604], ["O", "2i", 0.312, 0.5943, 0.5985], ["O", "2i", 0.3522, 0.9566, 0.2066], ["O", "2i", 0.3621, 0.4527, 0.2158], ["O", "2i", 0.3898, 0.2979, 0.794], ["O", "2i", 0.3891, 0.7967, 0.7874], ["O", "2i", 0.4481, 0.1482, 0.3913], ["O", "2i", 0.4529, 0.6402, 0.3996]], "relaxed_in": "r²SCAN", "starting_structure": "a calculated one from the Materials Project"}, "values": {"sites": {"Gd": {"Vzz_1e21_V_per_m2": -25.1, "asymmetry": 0.23, "isotope": "155Gd", "quadrupole_coupling_size_MHz": 771, "highest_NQR_line_MHz": 389}, "Al1": {"Vzz_1e21_V_per_m2": 0.35, "asymmetry": 0.98, "isotope": "27Al", "quadrupole_coupling_size_MHz": 1.24, "highest_NQR_line_MHz": 0.328}, "Al2": {"Vzz_1e21_V_per_m2": 0.4, "asymmetry": 0.79, "Vzz_axis": "at 71° to its shortest bond (to O)", "isotope": "27Al", "quadrupole_coupling_size_MHz": 1.42, "highest_NQR_line_MHz": 0.388}, "Al3": {"Vzz_1e21_V_per_m2": 0.67, "asymmetry": 0.8, "Vzz_axis": "at 79° to its shortest bond (to O)", "isotope": "27Al", "quadrupole_coupling_size_MHz": 2.36, "highest_NQR_line_MHz": 0.645}, "Al4": {"Vzz_1e21_V_per_m2": 1.65, "asymmetry": 0.27, "Vzz_axis": "at 65° to its shortest bond (to O)", "isotope": "27Al", "quadrupole_coupling_size_MHz": 5.84, "highest_NQR_line_MHz": 1.73}, "Al5": {"Vzz_1e21_V_per_m2": 1.83, "asymmetry": 0.38, "Vzz_axis": "at 72° to its shortest bond (to O)", "isotope": "27Al", "quadrupole_coupling_size_MHz": 6.49, "highest_NQR_line_MHz": 1.9}, "Al6": {"Vzz_1e21_V_per_m2": 0.79, "asymmetry": 0.67, "Vzz_axis": "at 60° to its shortest bond (to O)", "isotope": "27Al", "quadrupole_coupling_size_MHz": 2.8, "highest_NQR_line_MHz": 0.782}, "Al7": {"Vzz_1e21_V_per_m2": -2.4, "asymmetry": 0.6, "Vzz_axis": "at 18° to its shortest bond (to O)", "isotope": "27Al", "quadrupole_coupling_size_MHz": 8.52, "highest_NQR_line_MHz": 2.41}, "Al8": {"Vzz_1e21_V_per_m2": -2.47, "asymmetry": 0.66, "Vzz_axis": "at 16° to its shortest bond (to O)", "isotope": "27Al", "quadrupole_coupling_size_MHz": 8.75, "highest_NQR_line_MHz": 2.45}, "Al9": {"Vzz_1e21_V_per_m2": 1.76, "asymmetry": 0.64, "Vzz_axis": "at 75° to its shortest bond (to O)", "isotope": "27Al", "quadrupole_coupling_size_MHz": 6.22, "highest_NQR_line_MHz": 1.75}, "Al10": {"Vzz_1e21_V_per_m2": 1.62, "asymmetry": 0.38, "Vzz_axis": "at 72° to its shortest bond (to O)", "isotope": "27Al", "quadrupole_coupling_size_MHz": 5.76, "highest_NQR_line_MHz": 1.68}, "Al11": {"Vzz_1e21_V_per_m2": 1.68, "asymmetry": 0.57, "Vzz_axis": "at 70° to its shortest bond (to O)", "isotope": "27Al", "quadrupole_coupling_size_MHz": 5.97, "highest_NQR_line_MHz": 1.7}, "Al12": {"Vzz_1e21_V_per_m2": -0.77, "asymmetry": 0.89, "Vzz_axis": "at 14° to its shortest bond (to O)", "isotope": "27Al", "quadrupole_coupling_size_MHz": 2.74, "highest_NQR_line_MHz": 0.739}, "O1": {"Vzz_1e21_V_per_m2": 3.69, "asymmetry": 0.18, "isotope": "17O", "quadrupole_coupling_size_MHz": 2.29, "highest_NQR_line_MHz": 0.682}, "O2": {"Vzz_1e21_V_per_m2": 3.57, "asymmetry": 0.07, "isotope": "17O", "quadrupole_coupling_size_MHz": 2.21, "highest_NQR_line_MHz": 0.663}, "O3": {"Vzz_1e21_V_per_m2": -4.99, "asymmetry": 0.42, "isotope": "17O", "quadrupole_coupling_size_MHz": 3.09, "highest_NQR_line_MHz": 0.897}, "O4": {"Vzz_1e21_V_per_m2": -3.78, "asymmetry": 0.45, "isotope": "17O", "quadrupole_coupling_size_MHz": 2.34, "highest_NQR_line_MHz": 0.676}, "O5": {"Vzz_1e21_V_per_m2": -1.62, "asymmetry": 0.43, "isotope": "17O", "quadrupole_coupling_size_MHz": 1.0, "highest_NQR_line_MHz": 0.291}, "O6": {"Vzz_1e21_V_per_m2": -4.9, "asymmetry": 0.6, "isotope": "17O", "quadrupole_coupling_size_MHz": 3.03, "highest_NQR_line_MHz": 0.857}, "O7": {"Vzz_1e21_V_per_m2": 3.68, "asymmetry": 0.19, "isotope": "17O", "quadrupole_coupling_size_MHz": 2.28, "highest_NQR_line_MHz": 0.679}, "O8": {"Vzz_1e21_V_per_m2": -3.16, "asymmetry": 0.87, "isotope": "17O", "quadrupole_coupling_size_MHz": 1.95, "highest_NQR_line_MHz": 0.528}, "O9": {"Vzz_1e21_V_per_m2": 3.55, "asymmetry": 0.21, "isotope": "17O", "quadrupole_coupling_size_MHz": 2.2, "highest_NQR_line_MHz": 0.654}, "O10": {"Vzz_1e21_V_per_m2": 3.66, "asymmetry": 0.11, "isotope": "17O", "quadrupole_coupling_size_MHz": 2.26, "highest_NQR_line_MHz": 0.678}, "O11": {"Vzz_1e21_V_per_m2": 3.72, "asymmetry": 0.16, "isotope": "17O", "quadrupole_coupling_size_MHz": 2.3, "highest_NQR_line_MHz": 0.687}, "O12": {"Vzz_1e21_V_per_m2": -3.87, "asymmetry": 0.38, "isotope": "17O", "quadrupole_coupling_size_MHz": 2.4, "highest_NQR_line_MHz": 0.699}, "O13": {"Vzz_1e21_V_per_m2": -3.14, "asymmetry": 0.07, "isotope": "17O", "quadrupole_coupling_size_MHz": 1.94, "highest_NQR_line_MHz": 0.583}, "O14": {"Vzz_1e21_V_per_m2": -5.03, "asymmetry": 0.54, "isotope": "17O", "quadrupole_coupling_size_MHz": 3.11, "highest_NQR_line_MHz": 0.888}, "O15": {"Vzz_1e21_V_per_m2": -5.01, "asymmetry": 0.46, "isotope": "17O", "quadrupole_coupling_size_MHz": 3.1, "highest_NQR_line_MHz": 0.897}, "O16": {"Vzz_1e21_V_per_m2": 3.56, "asymmetry": 0.07, "isotope": "17O", "quadrupole_coupling_size_MHz": 2.2, "highest_NQR_line_MHz": 0.66}, "O17": {"Vzz_1e21_V_per_m2": 3.69, "asymmetry": 0.19, "isotope": "17O", "quadrupole_coupling_size_MHz": 2.28, "highest_NQR_line_MHz": 0.68}}}, "ground_state": {"method": "r²SCAN", "program": "dft", "energy_above_hull_meV_per_atom": 62, "magnetic_order": "antiferromagnetic"}, "notes_on_the_results": {"notes": ["By Löwdin's projections, Al5's p orbital along the axis of Vzz holds 0.39 electrons, and the two across it 0.41 each on average; Al7's p orbital along the axis of Vzz holds 0.42 electrons, and the two across it 0.36 each on average; Al8's p orbital along the axis of Vzz holds 0.42 electrons, and the two across it 0.36 each on average. These counts move charge from anions to cations, so they compare only between sites with like neighbours, and to about 0.03 electron. In our tests an imbalance of under 0.2 electron followed the gradient poorly.", "Where the asymmetry is near 1, Vzz's sign and axis say little.", "The remaining notes are on the crystal's structure and ground state.", "In r²SCAN, a gap as narrow as this crystal's is often half the real one, or less."]}, "run_times": {"this_property": ["r²SCAN single point with electric field gradients (114 atoms, 48 k-points, spin-polarised): 14 min on 16 vCPUs (AMD EPYC).", "r²SCAN single point (114 atoms, 48 k-points, spin-polarised): 21 min on 16 vCPUs (AMD EPYC).", "Together these used 9.3 vCPU-hours."]}}